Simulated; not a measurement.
{"formula": "Hg2CdSe3", "space_group": "Cc", "property": "point defect", "of": {"defect": "Se vacancy", "site": ["Se", "4a", 0.3737, 0.4163, 0.1246]}, "method": {"name": "r²SCAN+rVV10 supercell at one k-point, searched from several starting structures in PBEsol, corrected for its size, and set against HSE06's band edges", "program": "VASP 6.6.1, with our DFT code for the band edges and the permittivity, and pydefect 0.10.1 for the correction", "known_error": "Seven anion vacancies' levels were 0.6 eV from measured ones on average; formation energies were 0.5 eV off for Schottky and Frenkel pairs, nearly all in halides, and a like calculation of neutral oxygen vacancies was 0.8 eV off; those tests had no host whose gap r²SCAN closes."}, "caution": "Some of these results are doubtful; see the notes after them.", "structure": {"cell": {"a": 7.507, "b": 13.003, "c": 7.514, "beta": 109.53}, "sites": [["Hg", "4a", 0.001, 0.0832, 0.0008], ["Hg", "4a", 0, 0.2505, 0.5], ["Cd", "4a", 0.5001, 0.0833, 0.4993], ["Se", "4a", 0.3737, 0.4163, 0.1246], ["Se", "4a", 0.377, 0.082, 0.1266], ["Se", "4a", 0.3762, 0.249, 0.6243]], "relaxed_in": "r²SCAN+rVV10", "starting_structure": "a calculated one from the Alexandria database"}, "values": {"host_band_gap_eV": 0.37, "stable_charges": [2, 1, 0], "further_charges_may_be_stable": true, "transition_levels": [{"charges": "+2/+1", "above_valence_band_eV": 0.36, "below_conduction_band_eV": 0.01, "kind": "shallow donor"}, {"charges": "+1/0", "above_valence_band_eV": 0.37, "below_conduction_band_eV": 0.0, "kind": "shallow donor"}], "formation_energy_with_fermi_level_at_valence_band_top_eV": {"+2": 0.14, "+1": 0.5, "0": 0.87}, "formation_energy_with_fermi_level_in_mid_gap_eV": 0.52, "growth_for_these_energies": {"favours_the_defect": "most", "chemical_potentials_from_elements_at_0_K_eV": {"Se": -0.51}, "in_equilibrium_with": ["the phases into which the crystal would decompose, in its place", "elemental Hg", "solid HgSe from the Materials Project"]}, "opposite_growth": {"chemical_potentials_from_elements_at_0_K_eV": {"Se": 0.0}, "in_equilibrium_with": ["the phases into which the crystal would decompose, in its place", "elemental Se"], "adds_to_formation_energy_eV": 0.51}}, "ground_state": {"method": "r²SCAN+rVV10", "program": "our DFT code", "energy_above_hull_meV_per_atom": 20, "magnetic_order": "none"}, "notes_on_the_results": {"notes": ["Charges from +2 to 0 were calculated, in a supercell of 48 atoms whose images lie 11.5 Å apart. There, at one mean-value k-point, away from Γ, VASP relaxed ten defect structures with PBEsol, and then, with r²SCAN+rVV10, the best at each charge that the defect held. A relaxation stops, often at its first step in the second functional, once it is predicted to gain under 4 meV more in the first or 8 meV in the second, and that gain is counted. One that runs out of steps may have up to 50 meV left. The size correction (after Kumagai and Oba) uses a static permittivity taken as 17.1 to 18.0 by axis. In our DFT code's perturbation theory with r²SCAN a polar vibration is too near zero in frequency to fix the permittivity, and that vibration is taken as real and very soft. That functional gives this crystal next to no gap, so the permittivity is a rough one, from a coarse k-mesh that avoids the points of high symmetry. Of three sites it is on the one that is lowest at a charge of +2, by 0.01 and 0.21 eV in PBEsol. Its other charges were started only there, and on another site its levels may differ.", "Aligned by the mean electrostatic potential, HSE06's valence-band top lies 0.23 eV below r²SCAN+rVV10's, and its conduction-band bottom 0.14 eV above r²SCAN+rVV10's, whose gap is 0.00 eV with the supercell's settings. Since its bands meet or nearly do, r²SCAN+rVV10's edges needn't be the same states as HSE06's, so whatever rests on them is rough. Spin–orbit coupling is left out, and may narrow that gap by up to a few tenths of an eV. Unless it is said below, a deep level stays put while those edges move, so its depth changes by that edge's shift.", "The level (+2/+1) is shallow: no deeper state of its electron was found by a search that began in PBEsol, and a hydrogen-like model with a calculated band mass of 0.061 free-electron masses binds it by roughly 0.011 eV. The level (+1/0) is shallow: no deeper state of its electron was found by a search that began in PBEsol, and a hydrogen-like model with a calculated band mass of 0.061 free-electron masses binds it by under 0.01 eV.", "At a charge of +2, its nearest Cd (at first 2.64 Å away) moves about 0.65 Å outwards, and its 3 nearest Hg (at first 2.66 Å away) move about 0.65 Å outwards.", "At a charge of 0 it or the atoms near it can rearrange, but the best such structure that was found misses being stable by 0.30 eV where it comes nearest: one Hg atom nearby moves 1.4 Å towards the site, and then has 1 Cd at 2.80 Å and 3 Se at 3.11 Å.", "These energies put the crystal 20 meV per atom above its competing phases of other formulas, which is within the functional's error, so it is taken as level with them, which narrows the chemical potentials' range or fixes them.", "No run was made at a negative charge, since the search stops where PBEsol shows no level of the defect's own for more electrons, so such a state isn't ruled out.", "With so narrow a gap in r²SCAN the bands are far from parabolic, so the band mass is rough, and so is a shallow level's depth. Only the nearest neighbours are listed, so longer bonds may be left out.", "The remaining notes are on the crystal's structure and ground state.", "The ground state's bands, in r²SCAN+rVV10, touch or overlap only slightly, and that functional can close a real gap."]}, "run_times": {"this_property": ["Our DFT code, r²SCAN single point (12 atoms, 3×3×3 k-mesh): 10 s on 4 vCPUs (AMD EPYC 9R45).", "Our DFT code, r²SCAN single point (12 atoms, 294 k-points): 44 s on 16 vCPUs (AMD EPYC).", "Our DFT code, r²SCAN single point with band energies, 2 runs (12 atoms, 135 k-points): 25 s (bands at 5 k-points) and 50 s (bands at 211 k-points) on 16 vCPUs (AMD EPYC).", "Our DFT code, r²SCAN single point with band energies (12 atoms, 4×4×4 k-mesh, bands at 4 k-points): 35 s on 4 vCPUs (AMD EPYC).", "Our DFT code, HSE06 single point (12 atoms, 48 k-points): 2.4 min on 32 vCPUs (Intel Xeon).", "Our DFT code, HSE06 single point with band energies, 2 runs (12 atoms, 48 k-points, bands at 5 k-points): 2.7 to 3.0 min each on 32 vCPUs (AMD EPYC).", "Our DFT code, r²SCAN DFPT permittivity and Born charges with their ground state (12 atoms, 3×3×3 k-mesh): 5.4 min on 16 vCPUs (AMD EPYC).", "Our DFT code, r²SCAN DFPT Γ-point phonons with their ground state (12 atoms, 3×3×3 k-mesh): 40 min on 16 vCPUs (AMD EPYC).", "pydefect, finite-size charge corrections, 8 runs: 2 s each on 4 vCPUs, summing to 16 s.", "Its runs, timed or not, include those on the perfect crystal, and any on an element, but not those behind its hull of competing phases."]}}